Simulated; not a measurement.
{"formula": "Mg15Si", "space_group": "P-6m2", "property": "Bader charges", "method": {"name": "r²SCAN, with Bader's analysis of the density", "program": "our DFT code", "known_error": "In our tests on over 100 crystals, our DFT code's and VASP's mean charges of an element differed by 0.01 e in the median, and by about 0.3 e at most, in perchlorates, where our DFT code's match a calculation with all the electrons."}, "notes": ["A Bader charge is not an oxidation state: in a salt it's usually smaller, and in an alloy it also counts how the atoms share the space.", "Our own script averages the atoms' charges, and gives any maximum of the density on a bond between two like atoms of a non-metal or metalloid to those atoms.", "Electrons between the atoms, as in an electride, count as an atom's unless the density has a maximum there."], "caution": "Some of these results are doubtful; see the notes after them.", "structure": {"cell": {"a": 6.283, "c": 10.193}, "sites": [["Mg", "1a", 0, 0, 0], ["Mg", "2h", "1/3", "2/3", 0.2478], ["Mg", "3j", 0.5016, 0.4984, 0], ["Mg", "3k", 0.4974, 0.5026, 0.5], ["Mg", "6n", 0.8354, 0.1646, 0.2578], ["Si", "1b", 0, 0, 0.5]], "relaxed_in": "r²SCAN", "starting_structure": "a calculated one from the Alexandria database"}, "values": {"mean_charges_e": {"Mg": null, "Si": -2.89}, "mean_basin_volumes_Å3": {"Mg": 13.9, "Si": 46.4}, "electrons_outside_the_atoms_per_formula_unit": null}, "ground_state": {"method": "r²SCAN", "program": "our DFT code", "energy_above_hull_meV_per_atom": 68, "magnetic_order": "none"}, "notes_on_the_results": {"notes": ["The density has maxima away from the nuclei, whose 9.55 electrons per formula unit belong to no atom.", "Some are so faint that a small change of the density could remove them. Mg has +0.83 e with them and about +0.26 without, so its charge is not settled.", "The basins leave out 27% of the cell, where the density is under 0.001 electrons per bohr³ or belongs to no atom."]}, "run_times": {"this_property": ["Our DFT code, r²SCAN single point with Bader charges (16 atoms, 847 k-points): 24 s on 16 vCPUs (AMD EPYC)."]}}